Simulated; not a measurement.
{"formula": "C8H12O5", "space_group": "P-1", "property": "refractive index and optical absorption", "method": {"name": "r²SCAN+rVV10 by independent particles, moved to HSE06's gap, without excitons, local fields, phonons or spin–orbit coupling", "program": "dft", "known_error": "In our tests on three crystals of molecules or rare-gas atoms the refractive index was 6 to 9% too high, partly because their relaxed cells are denser than the measured ones."}, "notes": ["Local fields, which are strong in a molecule or a molecular ion, would lower the index most along its bonds, and can halve the birefringence, though they hardly changed a carbonate's.", "The onsets rest on HSE06's gap, which is too narrow in such crystals, and leave out excitons, which lower a real edge and so take back much of that error, or reverse it. In our two tests, that gap lay 0.3 and 0.4 eV above the measured edge of absorption.", "Coordinates of k are in the reciprocal axes of the conventional cell.", "The remaining notes are on the crystal's structure and ground state.", "In a crystal of molecules, the gap in r²SCAN+rVV10 was typically 35 to 45% narrower than by G₀W₀ in our tests."], "values": {"refractive_index_at_long_wavelengths": 1.62, "electronic_permittivity": 2.63, "refractive_index_at_589_nm": 1.64, "refractive_index_at_589_nm_by_polarisation": {"at 42° from c": 1.52, "at 49° from c": 1.65, "at 10° from b": 1.75}, "birefringence_at_long_wavelengths": 0.205, "birefringence_at_589_nm": 0.227, "abbe_number": 41, "onset_of_direct_absorption_at_1_per_μm_eV": 4.46, "onset_above_band_gap_eV": 0.03, "onset_of_direct_absorption_at_10_per_μm_eV": 4.61, "direct_absorption_at_589_nm_per_μm": 0, "efficiency_of_an_ideal_solar_cell_0.5_μm_thick_by_direct_absorption_percent": 0.0}, "structure": {"cell": {"a": 5.763, "b": 5.849, "c": 14.39, "alpha": 91.41, "beta": 98.76, "gamma": 118.45}, "sites": [["C", "2i", 0.0158, 0.0394, 0.1603], ["C", "2i", 0.0904, 0.8555, 0.1616], ["C", "2i", 0.1522, 0.2813, 0.229], ["C", "2i", 0.2047, 0.9791, 0.9126], ["C", "2i", 0.2056, 0.437, 0.6257], ["C", "2i", 0.3395, 0.1078, 0.5741], ["C", "2i", 0.4033, 0.4902, 0.1985], ["C", "2i", 0.4154, 0.3485, 0.6393], ["H", "2i", 0.0147, 0.3171, 0.8896], ["H", "2i", 0.0145, 0.3569, 0.2364], ["H", "2i", 0.0188, 0.2843, 0.6424], ["H", "2i", 0.1704, 0.4711, 0.552], ["H", "2i", 0.1518, 0.9492, 0.588], ["H", "2i", 0.2541, 0.8722, 0.2149], ["H", "2i", 0.2701, 0.6182, 0.6699], ["H", "2i", 0.312, 0.1461, 0.5007], ["H", "2i", 0.351, 0.5544, 0.1318], ["H", "2i", 0.4763, 0.1862, 0.018], ["H", "2i", 0.4654, 0.592, 0.812], ["H", "2i", 0.496, 0.0521, 0.588], ["O", "2i", 0.233, 0.2182, 0.3195], ["O", "2i", 0.2697, 0.8058, 0.9147], ["O", "2i", 0.3242, 0.1897, 0.9741], ["O", "2i", 0.3355, 0.4585, 0.3829], ["O", "2i", 0.4641, 0.2869, 0.7332]], "relaxed_in": "r²SCAN+rVV10", "starting_structure": "a measured one from the Crystallography Open Database"}, "ground_state": {"method": "r²SCAN+rVV10", "program": "dft", "energy_above_hull_meV_per_atom": 312, "magnetic_order": "none"}, "notes_on_the_results": {"notes": ["Every transition is moved up by 1.20 eV, which makes the least direct gap 4.44 eV, as in HSE06. That is also its band gap, to within 0.02 eV.", "The transition across r²SCAN+rVV10's least direct gap, at the zone-boundary point k = (0.5, 0, 0), is forbidden or nearly so: its Kane energy 2|p|²/m is under 0.01 eV. The first transition at that point whose mean Kane energy is 1 eV or more lies 1.53 eV higher.", "Some polarisation reaches 1 per μm at 4.45 eV, and at 5.34 eV all of them do, a spread of 0.89 eV. The first polarisation lies at 8° from b and the last at 31° from c, 88° apart. In between, the strongest absorption falls back to 0.05 per μm, at 4.98 eV.", "Up to 11 eV, the mean ε₂, smoothed by 0.1 eV, has 7 peaks, of which the lowest in energy and the most prominent are 0.67 at 4.7 eV, 2.0 at 6.0 eV, 0.86 at 7.0 eV and 1.9 at 10.2 eV.", "The remaining notes are on the crystal's structure and ground state.", "Its volume ends 6% smaller than in the measured structure from which it began. The calculation leaves out thermal and zero-point expansion."]}, "run_times": {"this_property": ["HSE06 single point with band energies (50 atoms, 16 k-points, bands at 6 k-points): 22 s on 16 vCPUs (AMD EPYC).", "r²SCAN+rVV10 single point with independent-particle optics (50 atoms, 40 k-points, 20-point k-mesh for the optics, 184 bands, k·p interpolation between the k-points): 66 s on 16 vCPUs (Intel Xeon).", "r²SCAN+rVV10 single point with independent-particle optics (50 atoms, 40 k-points, 1 k-point for the optics, 67 empty bands): 21 s on 16 vCPUs (AMD EPYC).", "Together these used 29 vCPU-minutes."]}}